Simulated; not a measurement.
{"material": "amorphous SiO₂/largely crystalline HfO₂ with an oxide layer of 50% Dy and 50% V", "family": "dipole layers between amorphous silica and largely crystalline hafnia", "design": {"dopant": "Dy", "codopant": "V", "share": 50}, "added_cations_1e14_per_cm2": {"Dy": 3.63, "V": 3.63}, "method": "Learned potentials made this structure. NEP89 quenched the two films, and PET-MAD relaxed them, and then, with every mass set to 25 u, melted the middle of the stack at 5000 K, held it at 3200 K for 4.5 ps, cooled it to 1400 K in 9 ps and then to 100 K, and relaxed it. r²SCAN in our DFT code at 500 eV (PAW, Γ point, dipole correction) then relaxed it for up to 12 steps, towards 0.12 eV/Å. Atoms tagged 0 stayed where the potentials put them, and those tagged 2 moved as one body. The undoped stacks' and crystalline oxides' values were calculated beforehand in our DFT code, with the same PAW files. A threshold shift is the vacuum step of a blank, which is the same stack with a layer of HfO₂, less this stack's. The learned potential is poor for open 4f shells, so it melted Y in place of Dy, and only the DFT relaxation tells the two apart. There Dy is trivalent, with its 4f electrons held in the core, so their levels are left out of the gap.", "check_against_measurements": "This method missed its check: for six elements, differences between mean shifts were 0.32 V off, where 0.25 was allowed and predicting no change gives 0.44. That supports a large change's direction, and not its size. The other quantities are unchecked. Measured with Dy alone, in other stacks: about −0.25 V from a 1 nm cap, of which an unknown share reached the interface (Van Elshocht et al., Journal of Vacuum Science and Technology B 27, 209, 2009). No measured shift was compared for V.", "limits": "There is no silicon channel, gate metal or fixed charge, and the layer was put at the interface by hand. The potentials have no explicit long-range electrostatics. PET-MAD's energies favour large dipoles more than r²SCAN's do, so it probably exaggerates differences between layers. The slab's free faces can set its gap. The melt's height is fixed by an assumed volume for each oxide, which the added thickness mostly repeats.", "note": "This is one small glass. Its step scatters from glass to glass by 0.6 to 1.2 V, depending on the layer, so only the mean of many is a prediction. A state's shares are as our DFT code divides it among the atoms, and another division would give other shares.", "caution": "Some of these results are doubtful; see the notes after them.", "zero_of_the_shifts": "The blank only adds HfO₂ to HfO₂, which should shift nothing, yet its vacuum step lies 0.26 ± 0.05 V from that of the stack with no layer, for an unknown cause. So the zero of these shifts is unsure by about that much, and those from the blank were mostly more negative than the measured ones.", "threshold_shift_of_all_cells_V": {"mean": -0.297, "standard_error": 0.083, "cells": 126, "mean_from_the_stack_with_no_layer": -0.037}, "r2SCAN": {"vacuum_step_hafnia_less_silica_eV": -1.91, "slab_gap_eV": 2.557, "highest_filled_state_shares": {"Si": 0.03, "O": 0.95, "Hf": 0.01, "Dy": 0.0, "V": 0.01}, "lowest_empty_state_shares": {"Si": 0.01, "O": 0.26, "Hf": 0.02, "Dy": 0.01, "V": 0.7}, "threshold_shift_V": -0.003, "largest_force_left_eV_per_angstrom": 0.092, "dopants": {"Dy": {"effective_coordination_number": 6.49, "oxygen_bond_angstrom": 2.325, "share_of_its_oxygens_on_Si": 0.28, "share_of_its_oxygens_on_Hf": 0.68}, "V": {"effective_coordination_number": 3.74, "oxygen_bond_angstrom": 1.712, "share_of_its_oxygens_on_Si": 0.41, "share_of_its_oxygens_on_Hf": 0.29}}, "Si_O_Si_bridges": 43, "oxygens_on_one_Si": 11, "O_O_bonds": 0}, "structure_from_the_learned_potentials": {"cell_angstrom": [10.5, 10.5, 30.0], "elements": "Si Si O O O O Si Si O Si Si Si O O Si O O O O O Si Si Si O Si Si O O Si Si O Si O O O O O Si Si O O O O O O O O O O O Si O Si O O O Si O O O Si O O O O O O O O Si Si O O O O O O O O Hf Hf O Hf Hf O O Hf O O Hf Hf O O O Hf O O O O O O O Hf O O Hf Hf Hf Hf O O Hf Hf O O O Hf Hf O O O O O O Hf O O Hf Hf O O O O Hf O O Hf O O O Hf O Hf O Dy O O O Dy O O O O Dy O Dy V V O V O O O O O O V O", "tags": "010100010111011111010101011000001110111100011011101101011010000110011010122222112222222112211212121211111112222112212221112122121212211111221111111111111111111111111111", "positions_angstrom": [[0.085, 1.847, 6.503], [1.05, 8.165, 9.52], [5.733, 1.923, 9.165], [1.0, 6.051, 14.915], [9.48, 2.924, 5.871], [9.494, 8.159, 6.442], [8.336, 3.964, 6.498], [1.949, 8.792, 12.274], [6.788, 7.422, 6.213], [3.312, 4.135, 11.463], [6.808, 2.066, 10.418], [2.214, 10.171, 14.769], [6.843, 3.628, 5.924], [3.61, 5.71, 11.205], [4.351, 7.148, 11.375], [1.998, 3.907, 16.399], [5.753, 6.934, 12.059], [9.506, 7.502, 14.766], [8.656, 5.58, 6.394], [6.778, 9.257, 12.753], [0.212, 9.227, 6.794], [0.262, 3.3, 11.539], [4.4, 2.756, 8.77], [9.511, 4.087, 12.308], [8.275, 7.118, 6.874], [8.711, 7.027, 9.985], [1.536, 9.077, 10.761], [4.267, 8.167, 5.431], [3.259, 9.254, 6.181], [3.869, 7.798, 8.55], [1.657, 8.867, 6.07], [5.261, 3.991, 6.185], [6.182, 1.017, 11.478], [8.402, 5.448, 10.196], [9.724, 9.718, 12.408], [4.216, 2.88, 5.56], [3.447, 8.132, 12.324], [6.69, 0.341, 12.874], [8.117, 4.71, 11.584], [3.666, 3.311, 10.1], [1.594, 2.156, 5.953], [10.28, 0.24, 6.306], [2.362, 7.375, 8.978], [4.654, 7.871, 9.948], [1.805, 1.066, 15.49], [8.092, 7.309, 8.495], [8.293, 1.744, 9.789], [1.906, 10.16, 13.155], [7.04, 3.522, 11.221], [3.715, 9.208, 7.752], [0.266, 1.766, 15.608], [8.071, 7.833, 11.22], [5.203, 6.975, 6.11], [7.911, 5.845, 12.73], [8.313, 3.641, 8.079], [8.097, 1.181, 13.048], [7.137, 7.579, 12.632], [0.012, 2.103, 8.104], [10.338, 7.183, 9.923], [4.516, 6.73, 7.55], [3.172, 1.799, 6.23], [5.078, 5.465, 5.485], [3.427, 1.845, 7.841], [1.715, 3.964, 11.772], [10.262, 3.518, 10.028], [3.462, 0.288, 5.674], [4.916, 3.97, 7.797], [10.043, 0.519, 14.768], [3.817, 9.87, 14.807], [9.313, 2.744, 8.972], [0.592, 7.623, 14.538], [0.502, 9.185, 8.412], [3.288, 6.316, 16.625], [4.433, 4.206, 22.756], [1.956, 2.451, 24.514], [4.766, 5.956, 24.568], [10.015, 2.449, 24.568], [1.957, 5.953, 24.514], [5.321, 8.13, 19.611], [9.647, 6.052, 19.071], [3.323, 9.453, 23.041], [7.205, 9.454, 24.512], [5.91, 7.702, 24.142], [0.659, 4.198, 24.143], [4.433, 0.704, 22.757], [1.905, 7.704, 22.555], [0.658, 7.7, 24.142], [9.148, 9.052, 16.996], [8.437, 2.403, 20.882], [0.661, 0.699, 24.144], [8.574, 9.452, 23.041], [4.746, 3.869, 15.791], [3.118, 6.022, 20.924], [9.685, 0.7, 22.756], [6.578, 4.759, 16.557], [7.156, 7.699, 22.555], [2.852, 0.748, 18.759], [1.956, 9.451, 24.514], [10.451, 8.015, 19.635], [7.207, 5.955, 24.515], [8.82, 4.143, 18.939], [2.701, 9.482, 20.833], [7.166, 4.154, 20.294], [4.373, 9.24, 17.02], [8.104, 0.778, 18.799], [1.725, 7.546, 20.465], [2.081, 4.215, 20.441], [3.322, 5.955, 23.041], [5.908, 0.702, 24.143], [4.765, 9.452, 24.568], [7.203, 2.451, 24.513], [3.955, 9.482, 18.893], [9.17, 9.421, 18.893], [10.016, 5.95, 24.566], [1.905, 4.202, 22.558], [2.792, 7.753, 18.853], [8.572, 2.449, 23.042], [8.573, 5.95, 23.04], [4.763, 2.456, 24.569], [7.977, 9.409, 20.748], [0.651, 5.686, 20.363], [6.843, 4.22, 14.527], [9.683, 4.198, 22.757], [5.91, 2.609, 20.48], [3.323, 2.454, 23.041], [7.155, 0.702, 22.556], [0.752, 2.734, 19.99], [5.908, 4.204, 24.144], [9.615, 2.191, 18.964], [7.153, 4.204, 22.558], [8.426, 5.939, 20.886], [1.906, 0.704, 22.556], [9.684, 7.701, 22.754], [6.956, 7.484, 20.458], [3.297, 4.246, 18.899], [3.109, 2.427, 20.938], [6.966, 0.856, 20.473], [5.966, 6.613, 16.837], [4.434, 7.704, 22.754], [10.015, 9.45, 24.567], [1.787, 0.882, 20.401], [0.553, 5.842, 17.657], [7.939, 7.745, 16.11], [5.928, 5.735, 20.349], [9.319, 4.991, 14.459], [4.576, 5.784, 14.124], [10.296, 1.868, 17.156], [4.204, 3.57, 12.724], [4.499, 2.369, 18.764], [6.179, 4.018, 18.324], [6.935, 7.421, 14.338], [0.019, 0.301, 19.623], [0.25, 1.77, 12.02], [4.629, 7.658, 15.357], [1.49, 8.758, 15.313], [4.376, 6.174, 18.775], [5.325, 0.056, 15.774], [1.779, 5.474, 16.468], [5.336, 0.304, 19.559], [9.754, 0.664, 13.032], [10.331, 3.129, 14.861], [0.962, 7.702, 12.964], [5.84, 0.807, 14.2], [8.075, 7.457, 18.73], [8.388, 5.656, 16.406], [6.565, 9.398, 15.947], [5.083, 4.226, 14.178], [5.299, 1.298, 16.849]]}, "structure_after_r2SCAN": {"cell_angstrom": [10.5, 10.5, 30.0], "elements": "Si Si O O O O Si Si O Si Si Si O O Si O O O O O Si Si Si O Si Si O O Si Si O Si O O O O O Si Si O O O O O O O O O O O Si O Si O O O Si O O O Si O O O O O O O O Si Si O O O O O O O O Hf Hf O Hf Hf O O Hf O O Hf Hf O O O Hf O O O O O O O Hf O O Hf Hf Hf Hf O O Hf Hf O O O Hf Hf O O O O O O Hf O O Hf Hf O O O O Hf O O Hf O O O Hf O Hf O Dy O O O Dy O O O O Dy O Dy V V O V O O O O O O V O", "tags": "010100010111011111010101011000001110111100011011101101011010000110011010122222112222222112211212121211111112222112212221112122121212211111221111111111111111111111111111", "positions_angstrom": [[0.085, 1.847, 6.503], [1.051, 8.156, 9.507], [5.733, 1.923, 9.165], [1.161, 5.927, 14.825], [9.48, 2.924, 5.871], [9.494, 8.159, 6.442], [8.336, 3.964, 6.498], [2.003, 8.728, 12.242], [6.788, 7.422, 6.213], [3.327, 4.077, 11.473], [6.816, 2.033, 10.405], [2.317, 10.053, 14.737], [6.843, 3.628, 5.924], [3.643, 5.649, 11.23], [4.393, 7.084, 11.36], [2.172, 3.748, 16.253], [5.798, 6.874, 12.044], [9.622, 7.325, 14.751], [8.656, 5.58, 6.394], [6.826, 9.179, 12.761], [0.212, 9.227, 6.794], [0.291, 3.23, 11.517], [4.4, 2.756, 8.77], [9.524, 3.991, 12.287], [8.275, 7.118, 6.874], [8.735, 6.986, 9.962], [1.558, 9.052, 10.751], [4.267, 8.167, 5.431], [3.259, 9.254, 6.181], [3.869, 7.798, 8.55], [1.657, 8.867, 6.07], [5.261, 3.991, 6.185], [6.228, 0.953, 11.461], [8.428, 5.406, 10.178], [9.789, 9.623, 12.403], [4.216, 2.88, 5.56], [3.494, 8.064, 12.313], [6.748, 0.263, 12.846], [8.148, 4.654, 11.561], [3.652, 3.287, 10.094], [1.594, 2.156, 5.953], [10.28, 0.24, 6.306], [2.362, 7.375, 8.978], [4.669, 7.828, 9.942], [1.918, 0.949, 15.458], [8.092, 7.309, 8.495], [8.306, 1.732, 9.784], [1.984, 10.084, 13.136], [7.044, 3.485, 11.217], [3.715, 9.208, 7.752], [0.4, 1.68, 15.541], [8.115, 7.778, 11.215], [5.203, 6.975, 6.11], [7.968, 5.787, 12.708], [8.313, 3.641, 8.079], [8.162, 1.087, 13.027], [7.194, 7.496, 12.612], [0.012, 2.103, 8.104], [10.357, 7.15, 9.897], [4.516, 6.73, 7.55], [3.172, 1.799, 6.23], [5.078, 5.465, 5.485], [3.427, 1.845, 7.841], [1.73, 3.911, 11.794], [10.286, 3.507, 10.018], [3.462, 0.288, 5.674], [4.916, 3.97, 7.797], [10.141, 0.443, 14.725], [3.918, 9.746, 14.793], [9.313, 2.744, 8.972], [0.701, 7.493, 14.49], [0.502, 9.185, 8.412], [3.452, 6.151, 16.536], [4.591, 3.971, 22.677], [2.114, 2.216, 24.434], [4.923, 5.721, 24.488], [10.173, 2.213, 24.489], [2.114, 5.718, 24.435], [5.499, 7.898, 19.528], [9.807, 5.834, 18.957], [3.48, 9.218, 22.961], [7.363, 9.219, 24.433], [6.068, 7.467, 24.063], [0.817, 3.963, 24.064], [4.591, 0.469, 22.678], [2.063, 7.468, 22.476], [0.816, 7.464, 24.063], [9.279, 8.898, 16.936], [8.605, 2.182, 20.816], [0.819, 0.464, 24.064], [8.731, 9.216, 22.961], [4.886, 3.676, 15.712], [3.284, 5.785, 20.848], [9.843, 0.465, 22.676], [6.703, 4.589, 16.478], [7.313, 7.464, 22.476], [3.019, 0.519, 18.695], [2.114, 9.216, 24.434], [10.623, 7.783, 19.544], [7.365, 5.719, 24.436], [8.972, 3.924, 18.861], [2.864, 9.244, 20.762], [7.327, 3.943, 20.208], [4.528, 9.035, 16.966], [8.272, 0.561, 18.735], [1.894, 7.306, 20.379], [2.246, 3.986, 20.357], [3.48, 5.72, 22.962], [6.066, 0.467, 24.064], [4.922, 9.217, 24.488], [7.361, 2.216, 24.433], [4.126, 9.254, 18.836], [9.348, 9.208, 18.832], [10.174, 5.714, 24.486], [2.063, 3.967, 22.478], [2.97, 7.514, 18.784], [8.73, 2.214, 22.962], [8.731, 5.715, 22.961], [4.92, 2.22, 24.49], [8.156, 9.181, 20.683], [0.825, 5.445, 20.224], [7.004, 4.051, 14.459], [9.841, 3.963, 22.678], [6.097, 2.387, 20.396], [3.48, 2.219, 22.961], [7.313, 0.466, 22.477], [0.924, 2.498, 19.927], [6.066, 3.968, 24.065], [9.774, 1.983, 18.91], [7.311, 3.968, 22.478], [8.6, 5.723, 20.802], [2.063, 0.469, 22.476], [9.842, 7.466, 22.674], [7.13, 7.264, 20.373], [3.437, 4.027, 18.806], [3.292, 2.199, 20.851], [7.138, 0.626, 20.398], [6.097, 6.444, 16.781], [4.592, 7.469, 22.675], [10.173, 9.214, 24.488], [1.955, 0.655, 20.32], [0.7, 5.652, 17.537], [8.053, 7.594, 16.086], [6.097, 5.522, 20.295], [9.417, 4.887, 14.408], [4.759, 5.623, 14.08], [10.431, 1.77, 17.088], [4.232, 3.455, 12.697], [4.65, 2.155, 18.735], [6.293, 3.862, 18.255], [7.026, 7.313, 14.321], [0.198, 0.083, 19.522], [0.284, 1.684, 11.954], [4.784, 7.519, 15.288], [1.58, 8.641, 15.267], [4.556, 5.937, 18.688], [5.437, -0.088, 15.735], [1.947, 5.312, 16.356], [5.49, 0.074, 19.534], [9.819, 0.579, 12.998], [10.483, 3.04, 14.791], [1.019, 7.624, 12.914], [5.91, 0.731, 14.185], [8.232, 7.247, 18.631], [8.507, 5.485, 16.366], [6.695, 9.274, 15.892], [5.225, 4.053, 14.103], [5.43, 1.128, 16.845]]}, "notes_on_the_results": {"known_limit": "Where our DFT code holds a lanthanide's 4f shell in the core, it uses pslibrary's PAW files with an added f projector. That projector was set by agreement with VASP, so a repeat in VASP isn't wholly independent. "}, "run_times": ["melt and quench of 2 cells with the learned potential PET-MAD, 64 runs (168 atoms): 2,543 to 5,725 s each on 4 vCPUs (AMD EPYC, Intel Xeon).", "r²SCAN relaxation in our DFT code, 128 runs (168 atoms): 115 to 1,198 s each on 16 vCPUs (AMD EPYC, Intel Xeon).", "HSE06 single point in our DFT code, 4 runs (168 atoms): 693 to 1,513 s each on 16 vCPUs (AMD EPYC, Intel Xeon)."]}